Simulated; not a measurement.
{"formula": "Hf6RuAl2", "space_group": "P-62m", "property": "electric field gradients and quadrupole couplings", "method": {"name": "r²SCAN", "program": "dft", "known_error": "In our tests on 74 crystals, 83 quadrupole couplings of various elements lay typically 10% from the measured ones, and within 25% four times in five, though small ones can be far off."}, "notes": ["The gradients are for atoms at rest. Vzz is the tensor's principal value of largest size. A coupling is the size of eQVzz/h, for the isotope's tabulated quadrupole moment Q (Stone, IAEA, INDC(NDS)-0833, 2021). A site's number counts its element's sites in the structure's order.", "Spin–orbit coupling is left out, which can move the gradients at and beside Hf. In our tests it moved some heavy elements' by next to nothing, and Bi's in Bi₂Se₃ by over half."], "caution": "Some of these results are doubtful; see the notes after them.", "values": {"sites": {"Hf1": {"Vzz_1e21_V_per_m2": -22.0, "asymmetry": 0.47, "isotope": "177Hf", "quadrupole_coupling_size_MHz": 1794, "highest_NQR_line_MHz": 376}, "Hf2": {"Vzz_1e21_V_per_m2": 4.82, "asymmetry": 0.71, "isotope": "177Hf", "quadrupole_coupling_size_MHz": 393, "highest_NQR_line_MHz": 79.6}, "Ru": {"Vzz_1e21_V_per_m2": 15.7, "asymmetry": 0.0, "isotope": "101Ru", "quadrupole_coupling_size_MHz": 174, "highest_NQR_line_MHz": 52.3}, "Al": {"Vzz_1e21_V_per_m2": 3.19, "asymmetry": 0.0, "Vzz_axis": "along c (towards a neighbouring Al)", "isotope": "27Al", "quadrupole_coupling_size_MHz": 11.3, "highest_NQR_line_MHz": 3.4}}}, "structure": {"cell": {"a": 7.941, "c": 3.274}, "sites": [["Hf", "3f", 0.396, 0, 0], ["Hf", "3g", 0.7377, 0, 0.5], ["Ru", "1a", 0, 0, 0], ["Al", "2d", "1/3", "2/3", 0.5]], "relaxed_in": "r²SCAN", "starting_structure": "a calculated one from the Alexandria database"}, "ground_state": {"method": "r²SCAN", "program": "dft", "energy_above_hull_meV_per_atom": 43, "magnetic_order": "none"}, "notes_on_the_results": {"notes": ["By Löwdin's projections, Al's p orbital along the axis of Vzz holds 0.71 electrons, and the two across it 0.93 each on average. These counts move charge from anions to cations, so they compare only between sites with like neighbours, and to about 0.03 electron. In our tests such counts followed large changes of a gradient, but not always those of about 10%.", "At Hf1, Hf2 and Ru, a coarser mesh of k-points may change the gradient by up to a quarter, or by 0.04 × 10²¹ V/m² where it is small."]}, "run_times": {"this_property": ["r²SCAN single point with electric field gradients (9 atoms, 3,025 k-points): 32 s on 16 vCPUs (AMD EPYC).", "r²SCAN single point with electric field gradients (9 atoms, 1,216 k-points): 51 s on 4 vCPUs (AMD EPYC).", "r²SCAN single point (9 atoms, 735 k-points): 66 s on 4 vCPUs (AMD EPYC).", "Together these used 16 vCPU-minutes."]}}